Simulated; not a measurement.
{"material": "amorphous SiO₂/largely crystalline HfO₂ with an oxide layer of 75% Y and 25% La", "family": "dipole layers between amorphous silica and largely crystalline hafnia", "design": {"dopant": "Y", "codopant": "La", "share": 25}, "added_cations_1e14_per_cm2": {"La": 1.81, "Y": 5.44}, "method": "Learned potentials made this structure. NEP89 quenched the two films, and PET-MAD relaxed them, and then, with every mass set to 25 u, melted the middle of the stack at 5000 K, held it at 3200 K for 4.5 ps, cooled it to 1400 K in 9 ps and then to 100 K, and relaxed it. r²SCAN at 500 eV (PAW, Γ point, dipole correction) then relaxed it for up to 12 steps, towards 0.12 eV/Å. Atoms tagged 0 stayed where the potentials put them, and those tagged 2 moved as one body. The undoped stacks' and crystalline oxides' values were calculated beforehand in the DFT code, with the same PAW files. A threshold shift is the vacuum step of a blank, which is the same stack with a layer of HfO₂, less this stack's.", "check_against_measurements": "This method missed its check: for six elements, differences between mean shifts were 0.32 V off, where 0.25 was allowed and predicting no change gives 0.44. That supports a large change's direction, and not its size. The other quantities are unchecked. Measured with Y alone, in other stacks: −0.14 V for 0.1 nm of its oxide, and −0.22 V for 0.7 nm (Zheng et al., IEEE Transactions on Electron Devices, 2022).", "limits": "There is no silicon channel, gate metal or fixed charge, and the layer was put at the interface by hand. The potentials have no explicit long-range electrostatics. PET-MAD's energies favour large dipoles more than r²SCAN's do, so it probably exaggerates differences between layers. The slab's free faces can set its gap. The melt's height is fixed by an assumed volume for each oxide, which the added thickness mostly repeats.", "note": "This is one small glass. Its step scatters from glass to glass by 0.6 to 1.2 V, depending on the layer, so only the mean of many is a prediction. A state's shares are as the DFT code divides it among the atoms, and another division would give other shares.", "zero_of_the_shifts": "The blank only adds HfO₂ to HfO₂, which should shift nothing, yet its vacuum step lies 0.26 ± 0.05 V from that of the stack with no layer, for an unknown cause. So the zero of these shifts is unsure by about that much, and those from the blank were mostly more negative than the measured ones.", "threshold_shift_of_all_cells_V": {"mean": -0.357, "standard_error": 0.072, "cells": 128, "mean_from_the_stack_with_no_layer": -0.092}, "r2SCAN": {"vacuum_step_hafnia_less_silica_eV": -2.385, "slab_gap_eV": 3.633, "highest_filled_state_shares": {"O": 0.94, "Si": 0.02, "Hf": 0.0, "Y": 0.04, "La": 0.0}, "lowest_empty_state_shares": {"O": 0.39, "Si": 0.0, "Hf": 0.57, "Y": 0.01, "La": 0.02}, "threshold_shift_V": 0.48, "largest_force_left_eV_per_angstrom": 0.119, "dopants": {"La": {"effective_coordination_number": 4.86, "oxygen_bond_angstrom": 2.401, "share_of_its_oxygens_on_Si": 0.18, "share_of_its_oxygens_on_Hf": 1.0}, "Y": {"effective_coordination_number": 4.93, "oxygen_bond_angstrom": 2.247, "share_of_its_oxygens_on_Si": 0.36, "share_of_its_oxygens_on_Hf": 0.79}}, "Si_O_Si_bridges": 40, "oxygens_on_one_Si": 16, "O_O_bonds": 0}, "structure_from_the_learned_potentials": {"cell_angstrom": [10.5, 10.5, 29.0], "elements": "O O O O O Si O Si O O O O Si O Si O Si O Si O O O O Si O Si Si Si O Si O O O Si O Si Si O Si Si O O Si O O Si O Si O O O O O O O Si Si O O O O Si O O O O O O Si O O Si O Hf O O O O Hf Hf O O Hf O O Hf O O Hf O Hf O O O O O Hf O Hf O O O O O O O Hf O O O Hf Hf Hf O O Hf O Hf Hf O O O Hf Hf Hf O O O O O O Hf Hf Hf O O Hf O O O O O O Hf Y Y O Y O O O O La O O O O Y La Y Y O O O", "tags": "00010111010101100110000000010110111000000010110111001100010111111011110112222121121122112121222212112222122121122112121222111122211211121111121211111111111111111111", "positions_angstrom": [[1.98, 3.914, 7.858], [7.871, 2.614, 7.975], [5.545, 5.747, 6.48], [8.907, 5.517, 11.409], [4.013, 0.08, 5.899], [1.152, 2.113, 11.604], [2.808, 9.94, 10.618], [10.483, 4.869, 11.471], [9.98, 6.447, 5.098], [2.824, 2.534, 15.49], [4.756, 4.007, 8.247], [6.962, 4.226, 12.662], [0.583, 4.335, 8.587], [8.491, 9.345, 11.798], [2.398, 9.05, 11.948], [0.914, 9.46, 8.837], [7.845, 2.907, 6.36], [10.499, 3.272, 11.758], [1.927, 0.112, 9.447], [8.814, 4.104, 5.839], [8.344, 1.584, 5.525], [6.611, 7.559, 8.157], [1.002, 4.284, 5.444], [5.262, 9.753, 6.516], [1.362, 9.98, 6.323], [8.335, 0.04, 6.047], [10.143, 5.045, 5.938], [7.112, 0.364, 16.228], [5.351, 8.254, 5.892], [7.57, 4.546, 11.187], [1.159, 1.21, 12.917], [2.798, 0.661, 8.151], [0.692, 4.033, 15.52], [7.788, 10.411, 10.812], [2.525, 2.932, 11.516], [9.176, 7.733, 5.736], [5.084, 4.227, 6.678], [10.095, 8.07, 7.033], [2.203, 3.553, 6.27], [0.196, 9.522, 7.388], [6.27, 3.27, 6.11], [4.989, 9.603, 8.102], [3.925, 3.146, 12.271], [9.394, 0.018, 7.302], [8.817, 0.943, 10.018], [5.025, 4.506, 9.792], [2.123, 1.965, 5.964], [4.352, 7.007, 11.091], [8.448, 0.894, 17.002], [6.507, 5.156, 10.128], [6.756, 10.362, 6.387], [8.835, 9.25, 5.118], [5.165, 8.174, 10.326], [3.228, 9.724, 13.2], [10.26, 2.956, 8.76], [2.582, 0.539, 6.552], [6.294, 7.138, 6.609], [2.932, 7.565, 11.577], [7.734, 7.048, 5.928], [4.885, 3.363, 10.948], [8.166, 3.278, 10.453], [7.062, 4.334, 14.29], [0.86, 8.899, 12.296], [0.539, 5.82, 12.633], [1.081, 1.261, 10.222], [10.331, 5.324, 7.54], [4.035, 5.751, 10.109], [0.682, 5.097, 10.014], [8.811, 2.38, 9.286], [5.209, 6.686, 12.426], [3.7, 4.014, 5.861], [5.977, 8.742, 9.066], [8.912, 7.582, 20.314], [1.938, 7.366, 22.375], [5.436, 0.683, 23.902], [0.188, 0.996, 22.076], [5.435, 3.49, 23.84], [0.725, 0.199, 19.17], [8.939, 2.116, 22.37], [4.778, 2.108, 15.833], [2.789, 4.899, 19.061], [1.936, 0.683, 23.897], [4.047, 3.441, 19.673], [9.765, 7.564, 14.734], [5.44, 8.743, 23.848], [5.439, 7.367, 22.379], [10.438, 7.979, 18.094], [8.372, 3.72, 14.879], [3.689, 10.032, 23.474], [5.398, 8.46, 14.742], [0.19, 10.034, 23.472], [4.307, 1.915, 13.287], [3.688, 0.997, 22.082], [8.938, 5.931, 23.9], [5.433, 5.929, 23.902], [7.192, 8.775, 21.897], [2.102, 3.859, 16.953], [0.188, 6.249, 22.08], [7.163, 1.115, 19.043], [6.794, 7.38, 17.964], [1.936, 5.93, 23.895], [3.688, 6.25, 22.08], [1.934, 3.49, 23.835], [7.187, 6.251, 22.087], [5.594, 4.787, 19.544], [3.681, 3.52, 21.885], [0.185, 4.779, 23.464], [5.922, 10.055, 19.559], [0.188, 8.77, 21.894], [7.44, 3.0, 18.226], [0.323, 2.037, 19.671], [3.684, 4.78, 23.466], [5.437, 2.116, 22.373], [8.489, 9.988, 19.37], [4.008, 2.952, 17.662], [7.189, 10.033, 23.478], [5.596, 2.126, 20.195], [1.937, 2.115, 22.366], [7.115, 8.412, 19.695], [1.941, 8.741, 23.844], [8.936, 3.492, 23.838], [0.183, 3.521, 21.881], [10.362, 8.973, 19.784], [6.675, 7.448, 15.93], [2.084, 0.748, 14.586], [5.648, 3.847, 15.004], [7.186, 3.524, 21.887], [7.188, 1.001, 22.088], [8.94, 8.742, 23.852], [4.919, 6.459, 16.272], [3.709, 8.482, 17.728], [7.186, 4.781, 23.471], [7.585, 4.112, 19.786], [3.569, 8.605, 15.708], [1.66, 7.737, 20.172], [8.943, 0.684, 23.899], [4.622, 5.915, 14.124], [2.197, 2.266, 20.251], [5.288, 7.601, 20.23], [0.584, 3.059, 18.018], [2.965, 6.935, 14.606], [3.696, 8.774, 21.892], [5.952, 0.862, 17.292], [8.939, 7.369, 22.38], [0.679, 6.051, 18.982], [0.911, 6.08, 14.801], [6.567, 0.57, 11.627], [5.383, 10.47, 13.241], [9.247, 4.992, 19.386], [7.535, 9.31, 16.008], [3.724, 4.47, 13.195], [6.54, 1.067, 14.894], [10.072, 9.396, 16.23], [7.218, 9.61, 9.516], [8.812, 2.174, 20.227], [0.358, 1.034, 15.589], [1.729, 5.832, 16.977], [4.54, 6.452, 18.44], [3.683, 9.653, 19.699], [9.649, 7.768, 12.499], [9.597, 2.7, 16.206], [1.747, 9.354, 15.461], [6.917, 5.976, 14.571], [3.987, 0.216, 15.5]]}, "structure_after_r2SCAN": {"cell_angstrom": [10.5, 10.5, 29.0], "elements": "O O O O O Si O Si O O O O Si O Si O Si O Si O O O O Si O Si Si Si O Si O O O Si O Si Si O Si Si O O Si O O Si O Si O O O O O O O Si Si O O O O Si O O O O O O Si O O Si O Hf O O O O Hf Hf O O Hf O O Hf O O Hf O Hf O O O O O Hf O Hf O O O O O O O Hf O O O Hf Hf Hf O O Hf O Hf Hf O O O Hf Hf Hf O O O O O O Hf Hf Hf O O Hf O O O O O O Hf Y Y O Y O O O O La O O O O Y La Y Y O O O", "tags": "00010111010101100110000000010110111000000010110111001100010111111011110112222121121122112121222212112222122121122112121222111122211211121111121211111111111111111111", "positions_angstrom": [[1.98, 3.914, 7.858], [7.871, 2.614, 7.975], [5.545, 5.747, 6.48], [9.05, 5.496, 11.282], [4.013, 0.08, 5.899], [1.343, 2.189, 11.62], [2.708, 9.836, 10.634], [10.614, 4.863, 11.464], [9.98, 6.447, 5.098], [3.298, 2.668, 15.296], [4.756, 4.007, 8.247], [7.117, 4.238, 12.49], [0.583, 4.335, 8.587], [8.687, 9.335, 11.628], [2.574, 8.998, 12.03], [0.914, 9.46, 8.837], [7.845, 2.907, 6.36], [10.624, 3.277, 11.802], [1.94, 0.11, 9.447], [8.814, 4.104, 5.839], [8.344, 1.584, 5.525], [6.611, 7.559, 8.157], [1.002, 4.284, 5.444], [5.262, 9.753, 6.516], [1.362, 9.98, 6.323], [8.335, 0.04, 6.047], [10.143, 5.045, 5.938], [7.632, 0.779, 15.718], [5.351, 8.254, 5.892], [7.721, 4.532, 11.02], [1.436, 1.171, 12.85], [2.798, 0.661, 8.151], [1.345, 4.46, 15.159], [8.007, 10.388, 10.608], [2.634, 3.149, 11.668], [9.176, 7.733, 5.736], [5.084, 4.227, 6.678], [10.095, 8.07, 7.033], [2.203, 3.553, 6.27], [0.196, 9.522, 7.388], [6.27, 3.27, 6.11], [4.989, 9.603, 8.102], [4.11, 3.356, 12.268], [9.394, 0.018, 7.302], [9.067, 0.886, 9.876], [5.157, 4.612, 9.698], [2.123, 1.965, 5.964], [4.594, 7.121, 11.01], [9.012, 1.268, 16.439], [6.71, 5.12, 9.907], [6.756, 10.362, 6.387], [8.835, 9.25, 5.118], [5.296, 8.427, 10.367], [3.562, 9.791, 13.084], [10.26, 2.956, 8.76], [2.582, 0.539, 6.552], [6.294, 7.138, 6.609], [3.186, 7.541, 11.654], [7.734, 7.048, 5.928], [4.968, 3.538, 10.895], [8.257, 3.159, 10.466], [7.566, 4.514, 14.023], [1.13, 8.653, 12.678], [0.635, 5.88, 12.588], [1.294, 1.392, 10.208], [10.331, 5.324, 7.54], [4.28, 5.954, 9.932], [0.805, 5.073, 10.007], [8.857, 2.341, 9.233], [5.628, 6.688, 12.159], [3.7, 4.014, 5.861], [6.07, 8.813, 9.014], [10.012, 8.079, 19.866], [3.04, 7.854, 21.896], [6.538, 1.171, 23.424], [1.29, 1.484, 21.598], [6.536, 3.978, 23.362], [1.956, 0.573, 18.764], [10.041, 2.604, 21.891], [5.29, 2.363, 15.453], [3.802, 5.413, 18.733], [3.038, 1.171, 23.419], [5.018, 3.888, 19.178], [9.705, 7.713, 14.727], [6.541, 9.231, 23.37], [6.541, 7.855, 21.901], [11.449, 8.332, 17.675], [8.909, 3.892, 14.515], [4.791, 10.52, 22.996], [6.001, 8.651, 14.316], [1.291, 10.522, 22.994], [4.576, 2.061, 13.168], [4.789, 1.486, 21.604], [10.04, 6.419, 23.421], [6.535, 6.418, 23.424], [8.294, 9.263, 21.419], [2.818, 4.252, 16.519], [1.289, 6.738, 21.602], [8.211, 1.519, 18.466], [7.846, 7.854, 17.45], [3.038, 6.418, 23.417], [4.789, 6.738, 21.601], [3.036, 3.978, 23.357], [8.289, 6.739, 21.609], [6.607, 5.201, 19.017], [4.783, 4.008, 21.407], [1.287, 5.267, 22.986], [7.043, 10.485, 19.081], [1.289, 9.258, 21.416], [8.605, 3.42, 17.686], [1.381, 2.359, 19.258], [4.786, 5.268, 22.988], [6.538, 2.604, 21.895], [9.626, 10.405, 18.656], [4.716, 3.352, 17.247], [8.291, 10.521, 23.0], [6.692, 2.624, 19.681], [3.038, 2.603, 21.888], [8.216, 8.832, 19.168], [3.043, 9.229, 23.365], [10.038, 3.98, 23.36], [1.284, 4.009, 21.403], [11.523, 9.374, 19.298], [7.566, 7.776, 15.425], [2.594, 0.891, 14.438], [6.185, 4.15, 14.858], [8.288, 4.012, 21.409], [8.29, 1.489, 21.61], [10.041, 9.23, 23.373], [5.767, 6.778, 15.981], [4.606, 8.871, 17.418], [8.288, 5.269, 22.993], [8.534, 4.501, 19.309], [4.227, 8.833, 15.43], [2.746, 8.183, 19.728], [10.044, 1.172, 23.421], [5.225, 6.094, 13.969], [3.261, 2.707, 19.795], [6.444, 8.031, 19.793], [1.409, 3.499, 17.692], [3.587, 7.141, 14.44], [4.798, 9.262, 21.414], [6.598, 1.32, 16.892], [10.041, 7.857, 21.901], [1.616, 6.43, 18.679], [1.463, 6.562, 14.553], [6.806, 0.645, 11.332], [5.718, 10.586, 12.975], [10.117, 5.498, 19.03], [8.048, 9.752, 15.467], [4.076, 4.65, 13.247], [6.969, 1.424, 14.41], [10.537, 9.738, 16.013], [7.405, 9.606, 9.323], [9.87, 2.549, 19.752], [0.97, 1.306, 15.539], [2.391, 6.195, 16.656], [5.495, 6.899, 18.117], [4.732, 10.203, 19.196], [9.695, 7.714, 12.453], [10.263, 3.13, 15.91], [2.298, 9.504, 15.359], [7.511, 6.172, 14.1], [4.568, 0.392, 15.232]]}, "run_times": ["melt and quench of 2 cells with the learned potential PET-MAD, 64 runs (164 atoms): 2,254 to 5,238 s each on 4 vCPUs (AMD EPYC, Intel Xeon).", "r²SCAN relaxation, 128 runs (164 atoms): 128 to 759 s each on 16 vCPUs (AMD EPYC, Intel Xeon).", "HSE06 single point, 4 runs (164 atoms): 476 to 512 s each on 16 vCPUs (AMD EPYC)."]}